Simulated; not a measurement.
{"formula": "Mo2S3", "space_group": "P2_1/m", "property": "relaxed structure and ground state", "method": {"name": "PBE+D3", "program": "dft", "in_general": "The crystal is relaxed with density functional theory in a plane-wave PAW code, using PBE+D3, with spin. That is PBE, a GGA functional, with the D3(BJ) correction for dispersion forces. DFT starts from a learned potential's guess (PET-MAD or PET-OMat) where that lies near the starting structure, and from the starting structure too where the guess goes far. A few collinear magnetic orders are tried wherever a moment survives, and the relaxation keeps the starting symmetry unless such an order lowers it. All this is at 0 K, for perfectly ordered crystals, without zero-point energy, spin–orbit coupling or a Hubbard U."}, "values": {"volume_Å3_per_atom": 15.94, "density_g_per_cm3": 6.0, "formation_energy_eV_per_atom": -0.796, "band_gap_eV": 0.0, "magnetic_order": "none"}, "structure": {"cell": {"a": 6.048, "b": 3.163, "c": 8.531, "beta": 102.37}, "sites": [["Mo", "2e", 0.1097, 0.25, 0.1288], ["Mo", "2e", 0.3108, 0.25, 0.5102], ["S", "2e", 0.5087, 0.25, 0.2996], ["S", "2e", 0.723, 0.25, 0.0167], ["S", "2e", 0.9757, 0.25, 0.6577]], "relaxed_in": "PBE+D3", "starting_structure": "a measured one from the Crystallography Open Database", "before_relaxation": {"space_group": "P2_1/m", "cell": {"a": 6.092, "b": 3.208, "c": 8.634, "beta": 102.43}, "sites": [["Mo", "2e", 0.108, 0.25, 0.132], ["Mo", "2e", 0.31, 0.25, 0.509], ["S", "2e", 0.505, 0.25, 0.303], ["S", "2e", 0.729, 0.25, 0.016], ["S", "2e", 0.963, 0.25, 0.661]]}}, "measured": ["Measured at an unlisted temperature: a = 6.092 Å, b = 3.208 Å, c = 8.634 Å and β = 102.43° (Journal of Solid State Chemistry 2, 188, 1970; COD 1527605). The relaxed volume is 3.3% smaller. In the measured cell, the relaxed fractional coordinates put every atom within 0.09 Å of its measured place."], "notes_on_the_results": {"notes": ["Relaxed Mo₂S₃: space group P2_1/m, 10 atoms in the primitive cell, 15.94 Å³ per atom, 6.00 g/cm³", "Neighbours: Mo1 has 6 S at 2.33 to 2.55 Å and 5 Mo (2 at 2.80, 2 at 3.16 and 1 at 3.22 Å) [MoS₆ octahedron, angles 77 to 107°]. Mo2 has 6 S (3 at 2.36, 2 at 2.55 and 1 at 2.60 Å) and 5 Mo (2 at 2.82, 2 at 3.16 and 1 at 3.22 Å) [MoS₆ octahedron, uneven bonds, angles 76 to 107°]. S1 has 4 Mo (3 at 2.36 and 1 at 2.54 Å). S2 has 3 Mo (1 at 2.33 and 2 at 2.37 Å). S3 has 5 Mo (4 at 2.55 and 1 at 2.60 Å).", "Formation energy: −0.796 eV per atom, from bcc Mo (space group Im-3m) and orthorhombic S₈ (space group Fddd).", "Magnetism: no moments. No lower state came from starting with parallel or opposed spins.", "Band gap (PBE+D3): none, so it is a metal. The density of states at the Fermi level, averaged over about 0.1 eV, is 0.46 per eV per atom."]}, "run_times": {"this_calculation": ["PBE+D3 single point, 11 runs (10 atoms): from 5 s (192 k-points, light settings) to 12 s (528 k-points) on 4 vCPUs (AMD EPYC), summing to 84 s.", "PBE+D3 single point, 2 runs (20 atoms, 108 k-points, spin-polarised, light settings): 7 to 8 s each on 16 vCPUs (AMD EPYC).", "PBE+D3 relaxation (10 atoms, 240 k-points, 8 steps): 8 s on 16 vCPUs (AMD EPYC).", "PBE+D3 single point with band energies (10 atoms, 294 k-points, bands at 396 k-points): 6 s on 16 vCPUs (AMD EPYC).", "s-dftd3, D3 dispersion energies at several volumes (10 atoms): 1 s on 4 vCPUs (AMD EPYC).", "Together these used 13 vCPU-minutes."]}}